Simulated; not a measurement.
{"molecule": "GaF(OH)", "what": "The cross section and rate for the ionisation of fluoro(hydroxo)gallium by electrons, with its polarisability, in the gas", "formula": "HFGaO", "ligands": {"OH": "hydroxo"}, "about": "Each species is calculated as one molecule in vacuum, in its lowest form found. Molecules are chosen to fill series, and some have never been made.", "series": ["The ions of MF(OH), in the gas", "The ions of Ga(OH)X, in the gas", "The ions of GaFX, in the gas", "The ions of GaFₙ(OH), in the gas", "The ions of GaF₂₋ₙ(OH)ₙ, in the gas", "The ions of GaF(OH)ₙ, in the gas"], "method": {"structure": "The lowest form found of the neutral, a doublet, from starts that the learned potential OrbMol-v2 proposed. It was relaxed in ωB97X-D3(BJ), in PySCF.", "cross_section": "The binary-encounter-Bethe (BEB) model of Kim and Rudd (Phys. Rev. A 50, 3954), a formula with no fitted constant, on the binding and kinetic energies of Hartree–Fock orbitals from PySCF 2.15.1. Those are in def2-TZVP. The level with the largest share (99%) of the orbital that ωB97X-D3(BJ)'s ion lacks is moved to ωB97M-V's vertical ionisation energy, as is any that lies above that, and the others keep Hartree–Fock's energies, which are often too deep. The rates depend strongly on those levels, so they're rougher than the peak. It's the total over all the ions that a collision gives, but leaves out excitation followed by autoionisation. Orbitals of like energies are listed together. Atoms beyond Ne have that basis uncontracted, and SBKJC core potentials, after Huo and Kim (Chem. Phys. Lett. 319, 576). Ionisation from those cores is left out.", "on_G₀W₀'s_levels": "The same sum, on ωB97X-D3(BJ)'s orbitals in that basis, with their binding energies from PySCF's G₀W₀ (density-fitted, by analytic continuation), and with no level moved. Each estimates a band of the photoelectron spectrum, without spin–orbit coupling, though beyond about 20 eV a real band often breaks up into satellites. Levels that DFT puts deeper than 40 eV only keep DFT's energies, and are marked so. A level's make-up is Löwdin's, in the free atoms' orbitals. Each spin has levels of its own, which only roughly stand for the ion's multiplets.", "dipole_and_polarisability": "ωB97M-V without its VV10 term, in PySCF, with all electrons in x2c-TZVPPall and diffuse functions. The polarisability is the electronic part alone, from the dipole in small static fields."}, "checks_against_measurements": ["On 13 measured peak cross sections of main-group molecules (etchants, CO2 and halides of Si, Ga, Ge and Sn), BEB on Hartree–Fock's levels is off by a mean of 1.54 Å² (20.6%), and it misses the limits that were set beforehand (20% in values, 50% in their differences, and 85% of those with the right sign). Its mean signed error is -9.8%, and its largest is 3.71 Å². Its differences between related molecules are 38% off, and 10 of the 11 that are clearly not zero have the right sign. On those 13, BEB on G₀W₀'s levels is off by 22.7%, and misses the limits too. On 7 more (alcohols, oxides of nitrogen and C2H2), which are too few to judge, the two are off by 12.5% and 20.6%, or 16.1% and 19.5% with a rough value for SiMe4.", "The rates, and the cross sections away from the peak, aren't checked.", "On 240 measured photoelectron bands up to 20 eV, of 50 small closed-shell molecules with no metal (matched in order), G₀W₀ is off by a mean of 0.24 eV (1.6%) and at most 1.0 eV, which passes the limit of 3% that was set beforehand. On 58 measured first bands of closed shells, many with heavy atoms, G₀W₀ is off by a mean of 0.15 eV (1.3%) and at most 0.5 eV, which passes the limit of 3% that was set beforehand. Radicals' aren't checked.", "On 16 measured polarisabilities (of hydrides, halides, three metallocenes and OsO4), ωB97M-V is off by a mean of 0.31 Å³ (3.6%), which passes the limit of 6% that was set beforehand, as do its trends. It had no case like this one, so this counts as unchecked."], "vertical_ionisation_energy_eV": {"ωB97M-V": 9.61, "PBE0-D3(BJ)": 9.63, "r²SCAN-D4": 9.66, "B2GP-PLYP-D3(BJ)": 9.54, "CCSD(T)": 9.52}, "Hartree–Fock_orbitals_[binding_eV,kinetic_eV,electrons]": [[10.1, 35.5, 1, "moved to the ionisation energy"], [13.8, 59.3, 3], [15.4, 60.2, 1], [16.2, 82.7, 4], [16.5, 78.7, 1], [17.4, 76.2, 1], [18.5, 54.9, 1], [19.0, 57.1, 1], [32.7, 337.4, 5], [33.0, 352.0, 5], [36.1, 101.7, 2], [41.2, 107.7, 2], [124.1, 166.7, 6], [180.1, 88.5, 2], [559.4, 794.5, 2], [713.9, 1013.4, 2]], "BEB_cross_section_Å²": {"10 eV": 0.0256, "12 eV": 0.166, "15 eV": 0.434, "20 eV": 1.33, "30 eV": 2.92, "50 eV": 4.55, "70 eV": 5.19, "100 eV": 5.42, "200 eV": 4.88, "500 eV": 3.28, "1000 eV": 2.13}, "its_peak": {"eV": 102, "Å²": 5.42}, "BEB_rate_coefficient_for_Maxwellian_electrons_m³_per_s": {"kT = 2 eV": {"value": 8.6e-17, "with_the_methods'_highest_and_lowest_ionisation_energies": [8.3e-17, 9e-17]}, "kT = 3 eV": {"value": 7.1e-16, "with_the_methods'_highest_and_lowest_ionisation_energies": [6.9e-16, 7.3e-16]}, "kT = 5 eV": {"value": 5e-15, "with_the_methods'_highest_and_lowest_ionisation_energies": [4.9e-15, 5.1e-15]}, "kT = 10 eV": {"value": 2.9e-14, "with_the_methods'_highest_and_lowest_ionisation_energies": [2.9e-14, 2.9e-14]}}, "on_G₀W₀'s_levels": {"G₀W₀_levels_[binding_eV,kinetic_eV,electrons,make-up]": [[9.5, 44.9, 1, "47% Ga 4s"], [12.3, 63.0, 2, "91% O 2p"], [12.9, 61.7, 1, "72% O 2p"], [14.0, 69.1, 1, "50% O 2p, 40% F 2p"], [14.1, 82.3, 4, "86% F 2p"], [15.0, 80.3, 1, "62% F 2p"], [15.6, 78.5, 1, "57% F 2p, 20% O 2p"], [17.4, 56.2, 2, "55% O 2p"], [27.5, 349.1, 10, "98% Ga 3d"], [30.3, 83.5, 1, "70% O 2s"], [31.3, 83.4, 1, "71% O 2s"], [35.2, 107.9, 2, "88% F 2s"], [106.0, 165.5, 6, "100% Ga 3p", "DFT's"], [156.8, 87.9, 2, "100% Ga 3s", "DFT's"], [523.2, 793.9, 2, "100% O 1s", "DFT's"], [672.5, 1012.9, 2, "100% F 1s", "DFT's"]], "BEB_cross_section_Å²": {"10 eV": 0.0268, "12 eV": 0.15, "15 eV": 0.589, "20 eV": 1.77, "30 eV": 3.53, "50 eV": 5.39, "70 eV": 6.08, "100 eV": 6.31, "200 eV": 5.65, "500 eV": 3.78, "1000 eV": 2.46}, "its_peak": {"eV": 100, "Å²": 6.31}, "BEB_rate_coefficient_for_Maxwellian_electrons_m³_per_s": {"kT = 2 eV": 1e-16, "kT = 3 eV": 8.9e-16, "kT = 5 eV": 6.3e-15, "kT = 10 eV": 3.6e-14}, "agreement": "Its first level, at 9.54 eV, is 1% below ωB97M-V's vertical ionisation energy. Its peak is 16% above that on Hartree–Fock's levels, and its rate at kT = 3 eV is 26% above theirs."}, "in_ωB97M-V": {"dipole_moment_D": 3.48, "mean_polarisability_Å³": 5.43}, "atoms_in_ωB97X-D3(BJ)_Å": "Ga 0.000 0.000 0.000; F 1.355 -1.115 0.172; O 0.464 1.687 -0.405; H -0.277 2.293 -0.497", "run_times": ["ωB97X-D3(BJ) relaxations of a neutral species, with its vibrations, and its single points in four functionals and with spin–orbit coupling, and its ions at that structure, its Hartree–Fock orbitals and its dipole in small fields, in PySCF (4 atoms): 154 s on 4 vCPUs (AMD EPYC).", "ωB97X-D3(BJ) single points of a neutral and its cation, with the neutral's Hartree–Fock orbitals and G0W0 levels, in PySCF (4 atoms): 41 s on 4 vCPUs (AMD EPYC)."]}